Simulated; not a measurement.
{"formula": "LiAl(PO4)F", "space_group": "P-1", "property": "relaxed structure and formation energy", "method": {"name": "r²SCAN", "program": "dft", "known_error": "On oxides and halides in our tests, it missed measured formation enthalpies by 0.07 eV per atom and volumes by 1% on average. Its competing phases and elements may have used any of our builds. Put on one zero, their energies agreed within 0.13 meV per atom in nine of ten, but about one magnetic run in fifty ended in another state."}, "notes": ["The hull is built from a list of measured and predicted phases of these elements, in the same method. Most of those were relaxed by a learned potential and then loosely by DFT, which in a few left the potential's cell as it was.", "A label such as Al1 counts that element's sites, in the structure's order.", "Our list of phases has no other structure of this formula, so none was compared.", "The relaxed crystal is itself among the listed phases, one from the Materials Project.", "The gap in r²SCAN is typically 20 to 30% too narrow, by our tests."], "values": {"formation_energy_eV_per_atom": -2.969, "energy_above_hull_meV_per_atom": 0, "cohesive_energy_eV_per_atom": 5.57, "band_gap_eV": 6.97, "gap_is_direct": false, "least_direct_gap_eV": 7.02, "density_g_per_cm3": 3.11, "volume_Å3_per_atom": 9.88, "magnetic_order": "none", "dimensions_of_bonding": 3, "is_polar": false, "nearest_neighbours_Å": {"P–O": 1.53, "Al–F": 1.84, "Li–F": 1.93}, "neighbours": {"Li": "1 F at 1.93 Å and 5 O (4 at 2.02 to 2.16 and 1 at 2.66 Å)", "Al1 and Al2": "2 F at 1.84 to 1.85 Å and 4 O at 1.84 to 1.88 Å [AlF₂O₄ octahedron, angles 85 to 95°]", "P": "4 O (1 at 1.53 and 3 at 1.54 Å)", "O1": "1 P at 1.54 Å, 1 Al at 1.88 Å and 2 Li at 2.09 and 2.66 Å", "O2, O3 and O4": "1 P at 1.53 to 1.54 Å, 1 Al at 1.84 to 1.87 Å and 1 Li at 2.02 to 2.16 Å", "F": "2 Al at 1.84 and 1.85 Å and 1 Li at 1.93 Å"}, "shortest_distances_of_other_pairs_Å": {"Li–P": 2.63, "Li–Al": 2.94, "Al–Al": 3.46, "Li–Li": 3.52}, "lowest_mixture_of_other_formulas": [{"formula": "AlPO4", "space_group": "P3_221", "share_of_atoms": 0.625, "formation_energy_eV_per_atom": -2.86, "structure_is_from": "the Materials Project"}, {"formula": "Li3AlF6", "space_group": "C2/c", "share_of_atoms": 0.208, "formation_energy_eV_per_atom": -3.476, "structure_is_from": "the Materials Project"}, {"formula": "Li3PO4", "space_group": "Pmn2_1", "share_of_atoms": 0.167, "formation_energy_eV_per_atom": -2.588, "structure_is_from": "the Materials Project"}], "energy_above_that_mixture_meV_per_atom": -26}, "measured": ["Measured: density 3.02 g/cm³ (amblygonite).", "Measured: density 3 g/cm³ (amblygonite, printed as specific gravity)."], "structure": {"cell": {"a": 5.067, "b": 5.139, "c": 6.921, "alpha": 107.67, "beta": 107.46, "gamma": 98.44}, "sites": [["Li", "2i", 0.2734, 0.6238, 0.2593], ["Al", "1a", 0, 0, 0], ["Al", "1b", 0, 0, 0.5], ["P", "2i", 0.3248, 0.6467, 0.7491], ["O", "2i", 0.1185, 0.6806, 0.8744], ["O", "2i", 0.2553, 0.7889, 0.5809], ["O", "2i", 0.2994, 0.3307, 0.6368], ["O", "2i", 0.3618, 0.2361, 0.0973], ["F", "2i", 0.0904, 0.9262, 0.2528]], "relaxed_in": "r²SCAN", "before_relaxation": {"source": "a calculated one from the Materials Project", "space_group": "P-1", "cell": {"a": 5.128, "b": 5.193, "c": 6.982, "alpha": 107.49, "beta": 108.19, "gamma": 97.98}, "sites": [["Li", "2i", 0.268, 0.6203, 0.2368], ["Al", "1a", 0, 0, 0], ["Al", "1b", 0, 0, 0.5], ["P", "2i", 0.3256, 0.6438, 0.7534], ["O", "2i", 0.1289, 0.6827, 0.8859], ["O", "2i", 0.2475, 0.7817, 0.5829], ["O", "2i", 0.3008, 0.328, 0.6471], ["O", "2i", 0.3581, 0.2395, 0.0975], ["F", "2i", 0.097, 0.9343, 0.2572]]}}, "notes_on_the_results": {"notes": ["DFT reaches this structure both by itself and after a learned potential has taken the relaxation's first steps. No distortion of lower symmetry was looked for, except any that an order of spins or orbitals brings, so the crystal may be unstable against one.", "Through its 5 O and 1 F, Li shares edges with 1 Li, 3 Al and 1 P, and corners with 1 Al and 3 P. Through its 4 O and 2 F, Al1 shares edges with 4 Li, and corners with 2 Al (Al–F–Al 140°) and 4 P. Through its 4 O and 2 F, Al2 shares edges with 2 Li, and corners with 2 Li, 2 Al (Al–F–Al 140°) and 4 P. Through its 4 O, P shares an edge with 1 Li, and corners with 3 Li and 4 Al.", "The formation energy is relative to bcc Li, fcc Al, black P (measured enthalpies usually start from red P or else from white P, which lies higher), O₂ molecules and F₂ molecules.", "No moments survive from a start with parallel spins.", "The band gap is indirect, from the zone-boundary point k = (0.5, 0, 0) to Γ. The least direct gap lies at Γ. Here k is in the reciprocal axes of the conventional cell."]}, "run_times": {"relaxation_and_ground_state": ["The learned potential PET-MAD, first guess at the structure, which DFT may not use (16 atoms): 12 s on 4 vCPUs (Intel Xeon).", "r²SCAN single point, 3 runs (16 atoms): from 6 s (280 k-points) to 8 s (72 k-points, spin-polarised) on 16 vCPUs (AMD EPYC), summing to 21 s.", "r²SCAN relaxation, 2 runs (16 atoms, 6 steps): 5 s (45 k-points) and 8 s (72 k-points) on 16 vCPUs (AMD EPYC).", "r²SCAN single point with band energies (16 atoms, 72 k-points, bands at 197 k-points): 7 s on 16 vCPUs (AMD EPYC).", "r²SCAN single point with band energies (16 atoms, 72 k-points, bands at 14 k-points): 14 s on 4 vCPUs (AMD EPYC).", "Together these used 13 vCPU-minutes."]}}